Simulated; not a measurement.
{"formula": "FeRhTeO6", "space_group": "P4_2nm", "property": "a calculation that gave no result", "of": {"calculation": "a switching path"}, "method": {"name": "a switching path, for the crystal as relaxed in r²SCAN+U (U = 2.5 eV on Fe)", "program": "The DFT code for the ground state"}, "notes": ["The remaining notes are on the crystal's structure and ground state.", "In our tests on oxides, the gap in r²SCAN with a U missed measured ones by 0.5 eV on average, and was about as often too wide as too narrow.", "r²SCAN+U can choose the wrong magnetic order, or give one to a crystal that really has none."], "caution": "Some of these results are doubtful; see the notes after them.", "structure": {"cell": {"a": 4.616, "c": 9.185}, "sites": [["Fe", "2a", 0, 0, 0], ["Rh", "2a", 0, 0, 0.33], ["Te", "2a", 0, 0, 0.6652], ["O", "4c", 0.1901, 0.1901, 0.8272], ["O", "4c", 0.1917, 0.1917, 0.503], ["O", "4c", 0.2019, 0.2019, 0.1613]], "relaxed_in": "r²SCAN+U (U = 2.5 eV on Fe)", "starting_structure": "a calculated one from the Alexandria database"}, "ground_state": {"method": "r²SCAN+U", "program": "dft", "energy_above_hull_meV_per_atom": 0, "magnetic_order": "antiferromagnetic"}, "notes_on_the_results": {"notes": ["Those differ slightly, which adds to the error of any difference between the runs, and can by itself fail a check.", "The polarisation would be the change from a reference, a non-polar structure halfway to the reversed crystal, and each one that DFT was given couldn't be relaxed, or changed too far as it relaxed. The search found only far references, which take a large shear, or a shift of over 1.2 Å for some atom or 0.56 Å as a root mean square. A real crystal may well not switch by so long a route."]}, "run_times": {"this_calculation": ["r²SCAN+U relaxation (36 atoms, 24 k-points, spin-polarised, 29 steps): 3.3 min on 16 vCPUs (AMD EPYC).", "r²SCAN+U relaxation, with its SCF unconverged (36 atoms, 40 k-points, spin-polarised, 8 steps): 24 min on 16 vCPUs (Intel Xeon).", "r²SCAN+U relaxation (36 atoms, 40 k-points, spin-polarised, 14 steps): 39 min on 32 vCPUs (Intel Xeon).", "r²SCAN+U single point (36 atoms, 90 k-points, spin-polarised): 66 s on 16 vCPUs (Intel Xeon).", "Together these used 28 vCPU-hours."]}}